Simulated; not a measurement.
{"formula": "VMoO2", "space_group": "Pc", "property": "dielectric response", "method": {"name": "PBEsol+U (U = 4.38 eV on Mo and 2.4 eV on V) perturbation theory, at 0 K", "program": "our DFT code", "known_error": "In our tests of PBEsol on magnetic insulators, nearly all with a U, the electronic permittivity was typically 17% above the measured one (17 crystals, whose mean errors ran from 5 to 40%), and the static one typically 15% off, mostly too high, and at worst by about 43% (19, many measured at room temperature), but no tested crystal had a moment on a 4d or 5d metal."}, "notes": ["The remaining notes are on the crystal's structure and ground state.", "In r²SCAN+U, our DFT code puts Mo₂O₃, of which our lists have no measured sample, 0.2 eV per Mo below a mixture of Mo and MoO₂, with the metal at its fitted energy. VASP, whose U acts on other orbitals, puts it 0.1 eV above. So the energy of a reaction in which trivalent Mo changes its valence is unsure by a few tenths of an eV per Mo, which can bear on the energy above the hull.", "The gap in r²SCAN+U may be too narrow, but a U on Mo or W can also open a gap in a crystal that is really a metal.", "r²SCAN+U can choose the wrong magnetic order, or give one to a crystal that really has none.", "With a U, an order of the d orbitals can distort a crystal far more than it really does."], "caution": "The crystal's structure or ground state is in some doubt; see the notes after the results.", "structure": {"cell": {"a": 6.547, "b": 3.053, "c": 5.258, "beta": 106.36}, "sites": [["V", "2a", 0, 0.2474, 0], ["Mo", "2a", 0.4992, 0.2992, 0.5022], ["O", "2a", 0.162, 0.2367, 0.3845], ["O", "2a", 0.837, 0.2738, 0.6134]], "relaxed_in": "r²SCAN+U (U = 1 eV on V and 2.7 eV on Mo)", "starting_structure": "a calculated one from the Alexandria database"}, "values": {"static_permittivity": null, "electronic_permittivity": null, "ionic_permittivity": null, "refractive_index": null, "principal_refractive_indices": null, "birefringence": null, "reflectance_below_the_gap": null, "electronic_polarisability_Å3_per_formula_unit": null, "static_permittivity_tensor": null, "electronic_permittivity_tensor": null, "born_charges_e": null, "infrared_active_frequencies_cm-1": null, "permittivity_that_each_adds": null, "other_optical_frequencies_cm-1": null, "highest_polar_longitudinal_frequency_cm-1": null}, "ground_state": {"method": "r²SCAN+U", "program": "our DFT code", "energy_above_hull_meV_per_atom": 243, "magnetic_order": "antiferromagnetic"}, "notes_on_the_results": {"notes": ["No permittivity is given. In r²SCAN+U the gap is under 0.3 eV, so the crystal was relaxed again in PBEsol+U, with a U of 4.38 eV on Mo and 2.4 eV on V. These results are for that crystal, and the structure that is given is the one from which it began. The new cell is 0.1% smaller. In PBEsol+U the crystal has no gap, so it screens a steady field completely.", "The remaining notes are on the crystal's structure and ground state.", "The crystal's relaxation began in space group R-3m with 4 atoms in the primitive cell, and didn't keep that symmetry.", "The lowest calculated mixture of competing phases rests on the fitted energy of Mo, with which that metal's compounds are usually off by 0.1 eV for each of its atoms, and seldom by over 0.3. Alloys and other metal-rich compounds of Mo are left out in r²SCAN+U, and one of them might lower the mixture.", "A U works against bonds between atoms of Mo or W, and favours moments in their place: in our tests with r²SCAN, it removed the pairs of MoO₂'s measured structure, and took the real La₂Mo₂O₇ from 9 to 67 meV per atom above the hull. Here such atoms have moments and lie near enough to bond, so those moments, the structure and any gap may be false, and the crystal may seem more stable than it is."]}, "run_times": {"this_property": ["Our DFT code, PBEsol+U single point, 4 runs (16 atoms, spin-polarised): from 12 s (30 k-points, light settings) to 26 s (48 k-points) on 4 vCPUs (AMD EPYC), summing to 65 s.", "Our DFT code, PBEsol+U single point, 2 runs (16 atoms, spin-polarised): 21 s (240 k-points) and 34 s (480 k-points) on 16 vCPUs (AMD EPYC).", "Our DFT code, PBEsol+U search for the lowest filling of the orbitals, 2 runs (16 atoms, 15 k-points, spin-polarised, light settings): 14 s to 2.5 min each on 4 vCPUs (AMD EPYC).", "Our DFT code, PBEsol+U relaxation (16 atoms, 96 k-points, spin-polarised, 8 steps): 27 s on 16 vCPUs (AMD EPYC).", "Our DFT code, PBEsol+U single point with band energies, 3 runs (16 atoms, 480 k-points, spin-polarised): from 38 s (bands at 52 k-points) to 69 s (bands at 320 k-points) on 16 vCPUs (AMD EPYC), summing to 2.5 min.", "Together these used 77 vCPU-minutes."]}}